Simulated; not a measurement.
{"formula": "Pt4CuAl3", "space_group": "I4/mmm", "property": "optical response and colour of a metal", "method": {"name": "r²SCAN", "program": "dft", "known_error": "In our tests on 21 metals, its reflectance near 633 nm missed the measured one by 4 percentage points in the median, but by 19 to 28 in copper, TiN and AuAl₂, and in an earlier test by 38 in VN."}, "notes": ["The spectrum is that of independent particles, without local fields or spin–orbit coupling. The free electrons' damping isn't calculated, but taken as 0.1 eV. The transitions between bands are smeared by 0.1 eV, and their lifetimes, which would smooth peaks and dips, are left out.", "A reflectance is a flat surface's at normal incidence, and the colour is that of its mirror reflection in daylight. They and ε are means over polarisations. The film is free-standing and has that mean ε, and the sunlight is AM1.5G. The sphere is far smaller than the wavelength, and a value for a range is a mean over photon energy. The dip is the lowest clear local minimum from 390 to 750 nm, and its place is only rough.", "The lowest plasmon is taken as the first energy at which ε₁ rises through zero with an ε₂ under 2, or under 5 if that zero is sharp. The strongest peak of energy loss can lie far higher. Over 8 eV ε₁ often grazes zero, so the plasmon can be many eV wide, and another zero could have counted. Its energy hasn't been tested against measurement."], "values": {"unscreened_plasma_energy_of_free_electrons_eV": 5.36, "least_unscreened_plasma_energy_over_polarisations_eV": 4.85, "polarisation_of_plasmon_and_onset": "along c", "lowest_plasmon_eV": 19.55, "interband_onset_eV": null, "reflectance_percent": {"450 nm": 49, "550 nm": 50, "633 nm": 57, "650 nm": 57}, "permittivity_at_633_nm": {"ε1": -4.4, "ε2": 12}, "dip_in_reflectance": {"wavelength_nm": 490, "reflectance_percent": 45}, "interband_ε2": {"0.5 eV": 133, "0.75 eV": 72, "1 eV": 29, "1.25 eV": 19, "1.5 eV": 15, "2 eV": 11, "3 eV": 14, "5 eV": 5.9}, "plasmonic_quality_−ε1/ε2_at_633_nm": 0.37, "colour_CIELAB": {"L*": 76, "a*": 6, "b*": 2, "C*": 6}, "sunlight_absorbed_by_an_opaque_piece_percent": 37, "daylight_through_a_10_nm_film_percent": 35, "width_of_hyperbolic_range_eV": 0.0, "absorption_of_a_small_sphere_in_water_um2_per_um3": {"400 to 700 nm": 17, "700 to 1350 nm": 5.7}, "mean_interband_ε2_from_800_to_2500_nm": 50}, "structure": {"cell": {"a": 3.985, "c": 14.152}, "sites": [["Pt", "8g", 0, 0.5, 0.1284], ["Cu", "2a", 0, 0, 0], ["Al", "2b", 0, 0, 0.5], ["Al", "4e", 0, 0, 0.2471]], "relaxed_in": "r²SCAN", "starting_structure": "a calculated one from the Alexandria database"}, "ground_state": {"method": "r²SCAN", "program": "dft", "energy_above_hull_meV_per_atom": 31, "magnetic_order": "none"}, "notes_on_the_results": {"notes": ["The free electrons' plasma energy is 5.36 eV (4.8 across c and 6.3 along c). The plasmon is given for light polarised along c, where the crystal conducts best. That polarisation's ε₁ first rises through zero at 5.00 eV, but with an ε₂ of 5.0 that is too damped to count as a plasmon. With such a loss a zero counts only if its width is under a fifth of its energy, and this one's width is 3.37 eV. The lowest zero that is sharp, or has little loss, is the plasmon at 19.55 eV.", "Up to 8 eV, the mean ε₂ of the transitions between bands has local peaks of 146 at 0.6 eV and 16 at 2.8 eV. For light polarised along c, the ε₂ of the transitions between bands is already over 1 at 0.3 eV, the lowest energy that is looked at, so no onset is given. A clear window, in which it stays under 1 just above the plasmon, is looked for only where the plasmon lies under 5 eV.", "At 633 nm, by axis, ε is 1.1 + 13i across c and −15 + 9.2i along c. Depending on the polarisation, it reflects 46% across c and 79% along c, a contrast of 33 points.", "The absorption of a small sphere of it in water has no strong, clear peak between 0.5 and 5 eV, but rises to 64 μm² per μm³ by 5 eV. The sphere's plasmon needs ε₁ near −3.5 and a small ε₂.", "From 1.84 eV to 2.92 eV, ε₁ is negative for one polarisation and positive for another, and that is the widest of several such stretches. But to count as hyperbolic it has to be larger in size than ε₂ in both, and no such range is 0.05 eV wide. Within that stretch it comes nearest at 2.50 eV, where ε is 3.7 + 13i across c and −3.1 + 11i along c."]}, "run_times": {"this_property": ["r²SCAN single point with independent-particle optics (8 atoms, 512 k-points, 107 bands, k·p interpolation between the k-points): 42 s on 4 vCPUs (AMD EPYC)."]}}